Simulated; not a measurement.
{"material": "amorphous Sn₆₆Zn₃₄ oxide", "nominal_atomic_percent": {"O": 62.41, "Sn": 24.81, "Zn": 12.78}, "how_its_cells_were_made": "The learned potential PET-MAD-S 1.6 cooled 6 melts of about 101 atoms (starting temperature 3400 to 3700 K) at 74 to 82 K/ps, with its pressure corrected to DFT's, to 45% of their starting temperature, and then to 300 K in a few ps. VASP, in r²SCAN+rVV10 without spin, then relaxed each glass's atoms and volume at 0 K. Springs kept the hot anions from pairing. So fast a quench leaves more disorder than a real glass has, and the composition may really crystallise or unmix.", "cell": "Number 1 of 6. One cell's values scatter about the glass's.", "atoms_in_the_cell": {"O": 63, "Sn": 25, "Zn": 13}, "structure": {"method": "A learned potential's quench, last relaxed in r²SCAN+rVV10 by our DFT code.", "cubic_cell_side_angstrom": 10.758, "positions_angstrom": {"O": [[1.96, 5.07, 9.93], [2.62, 2.83, 2.68], [10.64, 4.68, 5.92], [0.12, 6.56, 7.99], [9.64, 6.56, 4.19], [9.87, 6.04, 0.04], [6.32, 7.73, 8.63], [1.41, 7.83, 10.22], [0.4, 10.73, 5.02], [8.09, 1.19, 2.25], [6.39, 6.43, 0.65], [7.91, 3.61, 4.42], [4.05, 4.06, 0.91], [2.22, 2.96, 8.2], [5.75, 3.14, 3.15], [4.8, 1.66, 7.34], [5.67, 0.56, 4.52], [2.56, 5.65, 6.83], [1.27, 2.52, 10.73], [7.39, 10.22, 10.58], [4.53, 9.93, 9.3], [8.37, 1.27, 5.32], [1.68, 8.31, 5.06], [2.66, 9.94, 1.18], [7.56, 8.57, 5.48], [8.05, 3.06, 7.48], [9.24, 9.61, 3.68], [8.92, 8.22, 9.4], [6.62, 2.05, 9.54], [7.95, 10.06, 7.56], [0.19, 2.32, 6.69], [10.25, 3.79, 9.05], [8.58, 8.07, 1.45], [2.68, 2.62, 5.33], [2.45, 8.43, 7.71], [2.99, 0.31, 4.0], [0.47, 0.85, 2.31], [3.95, 1.65, 10.2], [9.16, 3.55, 0.83], [3.88, 7.1, 9.36], [10.51, 2.73, 4.0], [10.32, 9.98, 0.18], [5.27, 0.69, 1.66], [4.51, 5.62, 3.63], [9.55, 1.39, 9.66], [5.52, 4.15, 6.07], [1.62, 0.3, 9.41], [8.37, 6.17, 7.0], [0.63, 8.01, 2.19], [6.66, 8.88, 2.96], [5.07, 8.72, 0.86], [6.96, 6.24, 3.33], [2.43, 0.36, 6.89], [4.76, 9.81, 6.38], [10.51, 10.68, 7.74], [10.05, 8.58, 6.41], [7.61, 4.87, 9.58], [4.84, 4.3, 8.87], [4.24, 8.34, 3.7], [0.96, 4.94, 1.87], [4.77, 7.16, 6.26], [3.46, 6.71, 1.56], [2.04, 5.65, 4.12]], "Sn": [[1.67, 3.91, 6.45], [9.13, 10.24, 5.67], [0.53, 1.77, 8.55], [0.27, 4.33, 0.13], [6.17, 4.71, 4.35], [1.47, 1.67, 3.94], [1.95, 6.62, 8.57], [9.1, 10.24, 9.25], [7.96, 8.01, 7.44], [8.28, 7.81, 3.59], [5.62, 0.48, 10.47], [5.36, 7.25, 2.32], [3.23, 7.0, 5.04], [4.55, 8.45, 7.82], [4.0, 0.84, 5.7], [6.01, 3.16, 7.69], [3.22, 8.22, 0.25], [1.18, 9.57, 6.6], [2.91, 4.85, 2.42], [8.4, 3.02, 9.62], [3.27, 3.51, 9.9], [10.37, 7.96, 0.46], [7.03, 1.75, 3.79], [1.24, 0.44, 0.56], [9.36, 3.11, 5.73]], "Zn": [[3.39, 0.62, 8.56], [5.77, 9.2, 4.83], [8.03, 10.06, 1.87], [9.7, 2.27, 2.29], [4.37, 2.36, 1.95], [4.09, 10.14, 2.62], [8.08, 5.47, 0.7], [9.32, 5.63, 8.64], [5.69, 5.88, 9.62], [6.98, 8.22, 10.62], [10.2, 6.56, 6.09], [0.54, 9.32, 3.56], [0.44, 6.31, 3.18]]}}, "density": {"method": "The volume that VASP's r²SCAN+rVV10 gave after the learned potential's quench.", "known_error": "It was 4% from the measured density (root mean square) in 45 oxide glasses and dense films.", "g_per_cm3": 6.44}, "thermal_conductivity": {"method": "Calculated by the harmonic theory of Allen and Feldman, in r²SCAN+rVV10 without spin, by our plane-wave PAW DFT code. That relaxed the cell's atoms again at its volume, to 0.003 eV/Å, and found its force constants by perturbation theory, at 500 eV and Γ. They were interpolated to 4×4×4 wavevectors, with the long-ranged forces of the Born charges. A mode's diffusivity sums its couplings to the others by the heat flux, and we gave that sum's delta function a Gaussian's standard deviation of 1 meV, which is four spacings of the lower half of the modes. The modes have Bose–Einstein statistics, and the structure is frozen at every temperature. Anharmonicity, the long free paths of sound waves, any electrons' heat and a film's interfaces are left out.", "known_error": "It usually reads low, and it failed its check on films. For about 55 bulk oxide glasses at room temperature, it gave a median 0.8 of the measured value, and 0.65 to 1.1 for eight in ten. About a quarter of those were measured as diffusivities, which we multiplied by our own heat capacities. For 19 oxide and nitride films the median was 0.8 too, but that range was 0.5 to 1.6, and it predicted the changes between one laboratory's films no better than assuming none. In–Zn and In–Ga–Zn oxides read 0.45 to 0.75, and no oxide of Hf or Zr could be checked. Other temperatures are nearly unchecked, and the cold values can be much lower still, as Si₃N₄'s was at 100 K.", "at_300_k_w_per_m_k": 0.813, "along_x_y_and_z_at_300_k_w_per_m_k": [0.802, 0.822, 0.816], "by_temperature_w_per_m_k": {"100 K": 0.439, "150 K": 0.586, "200 K": 0.69, "250 K": 0.762, "300 K": 0.813, "400 K": 0.876, "500 K": 0.91, "600 K": 0.931}}, "dielectric_response": {"method": "Perturbation theory in r²SCAN+rVV10 by our DFT code, on a shifted 2×2×2 mesh, with the ions' part from the harmonic modes at Γ. One soft mode can dominate that part in a cell.", "known_error": "These weren't themselves checked against measurements. In 356 oxide cells both constants were a median 2% above those of a method in VASP, whose static constant erred by about 25% against measured oxides. That one was 1.6 to 1.8 times too high for five of nine films with much La or Zr, and only 0.4 to 0.6 of the four highest measured constants, those of Nb₂O₅, SrTa₂O₆, LaLuO₃ and a bismuth borate.", "electronic_dielectric_constant": 4.29, "static_dielectric_constant": 14.5, "mean_born_charges_e": {"O": -2.08, "Sn": 4.08, "Zn": 2.24}}, "run_times": ["r²SCAN+rVV10 relaxation, perturbation theory with a field and Allen–Feldman sums in our DFT code (101 atoms): 659 s on 16 vCPUs (AMD EPYC)."]}